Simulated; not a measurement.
{"formula": "La4FeSb2S10", "space_group": "Pbcm", "property": "an insulator's band gap by Slater's half-occupation idea, a semilocal stand-in for GW", "method": {"name": "the DFT-1/2 method, starting from the crystal as relaxed in HSE06", "program": "VASP 6.6.1", "in_general": "Ferreira, Marques and Teles's method (2008) adds to PBEsol the change in an atom's potential on losing half an electron, cut off to give the widest gap. It is self-consistent, without spin–orbit coupling. Against Tran and Blaha's measured gaps (2017), ours average 0.3 eV too wide for 32 semiconductors (at worst 1.0), and too narrow for five wide-gap oxides (0.5), seven wide-gap halides (1.0), and copper(I) oxide and halides (0.9). Quantum ESPRESSO 7.5's atomic code gives that change in the potential, and VASP the levels. Our own scripts trim the change, add it to the PAW data, choose the shells and radii, and find the band edges."}, "structure": {"cell": {"a": 15.04, "b": 7.639, "c": 13.383}, "sites": [["La", "4c", 0.1235, 0.25, 0], ["La", "4c", 0.6263, 0.25, 0], ["La", "4d", 0.1902, 0.621, 0.25], ["La", "4d", 0.4371, 0.3767, 0.25], ["Fe", "4c", 0.3765, 0.25, 0], ["Sb", "4d", 0.0371, 0.9573, 0.25], ["Sb", "4d", 0.285, 0.0471, 0.25], ["S", "4d", 0.1256, 0.2364, 0.25], ["S", "4d", 0.3734, 0.7619, 0.25], ["S", "8e", 0.0438, 0.5743, 0.1055], ["S", "8e", 0.2092, 0.5848, 0.6058], ["S", "8e", 0.2903, 0.0741, 0.6024], ["S", "8e", 0.4656, 0.0864, 0.1054]], "relaxed_in": "HSE06", "starting_structure": "a measured one from the Crystallography Open Database"}, "values": {"band_gap_in_PBEsol-1/2_in_eV": null, "excess_of_the_least_direct_gap_over_the_band_gap_in_PBEsol-1/2_in_eV": null}, "notes_on_the_results": {"notes": ["Band gap in PBEsol-1/2, by VASP, on the structure and in the magnetic order that HSE06 gave: not settled, since VASP was stopped at our time limit for one cycle."]}, "run_times": {"this_calculation": ["VASP, PBEsol-1/2 ground state and band-edge search, with the coarser runs that choose the correction, unfinished (68 atoms, 12 k-points, spin-polarised): 15 h on 60 vCPUs (AMD EPYC)."]}}